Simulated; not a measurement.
{"formula": "Rb3SiTe3", "space_group": "C2/m", "property": "effective masses", "method": {"name": "r²SCAN+rVV10 without spin–orbit coupling or phonons, as the bare bands' conductivity masses, averaged over each edge's carriers at 300 K", "program": "The DFT code and BoltzTraP2 26.3.1", "known_error": "In our tests against HSE06 with spin–orbit coupling, r²SCAN's mean masses were 8% off for the electrons of 12 semiconductors and 13% off for the holes of nine, which were mostly too light."}, "notes": ["A carrier's mass is the harmonic mean over directions.", "The distance to the next band is the least at one k-point, among the states within 0.1 eV of the edge.", "Spin–orbit coupling on its heavy atoms can change the masses markedly.", "Coordinates of k are in the reciprocal axes of the conventional cell.", "The remaining notes are on the crystal's structure and ground state.", "The gap in r²SCAN+rVV10 is typically 20 to 30% too narrow, by our tests."], "caution": "The crystal's structure or ground state is in some doubt; see the notes after the results.", "values": {"electron_mass_mₑ": 0.61, "electron_masses_by_direction_mₑ": {"at 3° from c": 0.46, "along b": 0.66, "at 3° from the normal to the bc plane": 0.82}, "electron_density_of_states_mass_mₑ": 0.94, "effective_density_of_conduction_states_at_300_K_per_cm3": 2.3e+19, "conduction_bottom_at": "near k = (0.32, 0, 0.33)", "distance_to_the_next_conduction_band_eV": 0.57, "hole_mass_mₑ": 1.1, "hole_masses_by_direction_mₑ": {"at 2° from [10−1]": 0.67, "along b": 1.1, "at 7° from [101]": 2.4}, "hole_density_of_states_mass_mₑ": 1.1, "effective_density_of_valence_states_at_300_K_per_cm3": 2.9e+19, "valence_top_at": "zone-boundary point k = (0, 1, 0)", "distance_to_the_next_valence_band_eV": 0.16}, "structure": {"cell": {"a": 9.866, "b": 14.046, "c": 9.05, "beta": 116.32}, "sites": [["Rb", "4e", 0.25, 0.25, 0], ["Rb", "4h", 0, 0.1618, 0.5], ["Rb", "4i", 0.2868, 0, 0.3244], ["Si", "4i", 0.3949, 0, 0.8638], ["Te", "4i", 0.1436, 0, 0.8776], ["Te", "8j", 0.0941, 0.3535, 0.2921]], "relaxed_in": "r²SCAN+rVV10", "starting_structure": "a calculated one from the Open Quantum Materials Database"}, "ground_state": {"method": "r²SCAN+rVV10", "program": "dft", "energy_above_hull_meV_per_atom": 0, "magnetic_order": "none"}, "notes_on_the_results": {"notes": ["The remaining notes are on the crystal's structure and ground state.", "Learned potentials relaxed some other structures of this formula and put them higher, and DFT didn't calculate them, so one may still be lower."]}, "run_times": {"this_property": ["r²SCAN+rVV10 single point with band energies, 6 runs (14 atoms, 3×3×3 k-mesh): from 7 s (bands at 30 k-points) to 41 s (bands at 320 k-points) on 16 vCPUs (Intel Xeon), summing to 2.9 min.", "r²SCAN+rVV10 single point with band energies (14 atoms, 3×3×3 k-mesh, bands at 1 k-point): 9 s on 4 vCPUs (Intel Xeon).", "BoltzTraP2, band interpolation and Boltzmann transport (14 atoms, 6 bands, 519 irreducible k-points): 11 s on 4 vCPUs (AMD EPYC).", "Together these used 48 vCPU-minutes."]}}